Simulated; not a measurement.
{"formula": "CaCo2Ga", "space_group": "P6_3/mmc", "property": "magnetocrystalline anisotropy and orbital moments", "method": {"name": "r²SCAN with spin–orbit coupling, in the projected form, by second variation, summed by tetrahedra", "program": "dft", "known_error": "On 20 ferromagnetic metals in our tests, given their measured structures and orders, it had the measured easy direction for 16 and the anisotropy constant within a factor of two for 10, but another order can reverse its sign. r²SCAN has no unique form for spins that can tilt. On 60 random magnets with small cells, in the DFT code but with smearing, older PAW data and coarser k-meshes, the spin–orbit part in its multicollinear form, which we trust less, differed from the projected form's by a median of 21%, and had the other sign for 6. In the projected form, second variation came within 10% of self-consistent runs for 56 of the 58 of those that had both."}, "notes": ["The anisotropy is for 0 K, and includes the dipolar energy. We haven't tested the orbital moments against measurements.", "The remaining notes are on the crystal's structure and ground state.", "r²SCAN puts the magnetic metals Cr, Fe and Co too low in energy beside many of their compounds, so one that has been made can seem unstable, most of all where that element is among its competing phases.", "r²SCAN can give a metal moments that are too large, or that the real one lacks, and can choose the wrong order."], "caution": "The crystal's structure or ground state is in some doubt; see the notes after the results.", "structure": {"cell": {"a": 4.133, "c": 10.177}, "sites": [["Ca", "2c", "1/3", "2/3", 0.25], ["Co", "4f", "1/3", "2/3", 0.5194], ["Ga", "2a", 0, 0, 0]], "relaxed_in": "r²SCAN", "starting_structure": "a calculated one from the Alexandria database"}, "values": {"anisotropy_constant_MJ_per_m3": 0.064, "anisotropy_energy_meV_per_magnetic_atom": 0.015, "easy_axis": "c", "direction_is_clear_of_the_k_point_error": true, "orbital_moments_μB": {"spins along c": {"Co": 0.066, "Ga": -0.005}, "spins along a": {"Co": 0.065, "Ga": 0.006}}}, "ground_state": {"method": "r²SCAN", "program": "dft", "energy_above_hull_meV_per_atom": 105, "magnetic_order": "antiferromagnetic", "kind_of_order_is_decided_in_this_method": false}, "notes_on_the_results": {"notes": ["In the calculated order, spins are parallel out to 4.13 Å, and opposed in all of the Co–Co pairs at 4.69 Å and in none at 4.79 Å. The real crystal's pattern can be another.", "Spin–orbit coupling is added to the collinear state by second variation. In r²SCAN the spin moments within atomic spheres are Co ±1.64, Ga ±0.04 μB.", "The easy axis is c. Spins at right angles to it, along a, cost 0.0150 meV per magnetic atom more, so K = 0.064 MJ/m³, to within about 0.029 from the k-points and how they are summed.", "In meV per magnetic atom, the energy along a less that along c is made of +0.062 from spin–orbit coupling in second variation with smearing, −0.006 from removing the smearing and −0.041 from the dipolar fields between the atoms (without a sample's shape). Half the change in each element's spin–orbit energy is Ca −0.003, Co +0.068, Ga −0.005. That splits what two elements cause together equally between them, and would add up to the first part if second order were exact.", "Orbital moments are means over a site's atoms, projected on orthogonalised (Löwdin) atomic orbitals, in second variation, and positive where parallel to the atom's spin.", "The dipolar part is summed over the spin density of the run without spin–orbit coupling. It leaves out each atom's field on itself, taking an atom to be all the points that lie nearest to it. With touching spheres as the atoms, it would be −0.042 meV per magnetic atom, in place of −0.041.", "In its projected form, r²SCAN sees the spin density only along the direction that is being tested, so a tilt of the spins away from that direction has no exchange field.", "The finest k-mesh has 2,592 points. The directions' energies are summed on it by tetrahedra, which have no smearing but converge more slowly with the k-mesh. The density, the spin and orbital moments and the elements' shares have a Gaussian smearing of 0.1 eV. The PAW data and the cutoff, of 561 eV, are the defaults of the DFT code.", "The remaining notes are on the crystal's structure and ground state.", "The magnetic order is undecided, since the lowest states are too close to rank with confidence."]}, "run_times": {"this_property": ["r²SCAN single point (8 atoms, 324 k-points, spin-polarised): 30 s on 4 vCPUs (Intel Xeon).", "NumPy and SciPy, dipolar sum over the spin density: 6 s on 4 vCPUs (Intel Xeon).", "r²SCAN single point with force-theorem magnetic anisotropy, continued from the converged state (8 atoms, 324 k-points, 2,592-point k-mesh for the non-self-consistent bands, spin-polarised): 5.7 min on 4 vCPUs (Intel Xeon).", "Together these used 25 vCPU-minutes."]}}